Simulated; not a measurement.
{"series": "Interstitial Fe at the dislocations of Si", "what_changes": "the dislocation", "about": "These values are gathered from the members' own records, and the series may have further members that aren't given here. A pair of members is compared in the methods that have both. The methods disagree on it if two put it in opposite orders, each by more than any stated margin, and it's otherwise too close to tell if one is within that margin. Signs are counted likewise. A percentage is null where the mean size is within the margin. Agreement between methods doesn't show that they're right.", "quantities": [{"quantity": "the binding energy at the best place found, with the Fermi level at mid-gap unless a note says otherwise, in eV (positive for attraction)", "methods_and_checks": ["Plane-wave PAW DFT, on periodic arrays of dislocations 1 to 4 nm apart. r²SCAN relaxed the structures, and the other methods are single points. This kind of calculation missed its small check against measurements. In Si, r²SCAN binds neutral O 44% and neutral B 90% more strongly than measured, and neutral Au 53% more weakly, though measurements average over sites. A weaker check of sites, mostly against images of nitride alloys, passed with 9 of 10: in eight cases in GaN, AlN and diamond (four from one experiment) r²SCAN puts the solute on the observed side of the core, as its size alone would, and in GaN it picks the dislocation that gathers more Al, but not the one that gathers more Mg. Binding energies in other hosts, and the charge levels, are unchecked."], "members": [{"member": "30° Shockley partial", "note": "Its charge is +1 at the core and +1 in the perfect crystal. Its record lists doubts.", "r²SCAN": 0.14, "HSE06": 0.11, "dielectric-dependent r²SCAN hybrid": 0.13}, {"member": "90° Shockley partial (double period)", "note": "Its charge is +1 at the core and +1 in the perfect crystal.", "r²SCAN": 0.2, "HSE06": 0.16, "dielectric-dependent r²SCAN hybrid": 0.18}, {"member": "90° Shockley partial (single period)", "note": "Its charge is +1 at the core and +1 in the perfect crystal. Its record lists doubts.", "r²SCAN": 0.26, "HSE06": 0.26, "dielectric-dependent r²SCAN hybrid": 0.27}, {"member": "Frank partial of interstitial type", "note": "Its charge is +1 at the core and +1 in the perfect crystal. Its record lists doubts.", "r²SCAN": 0.63, "HSE06": 0.51, "dielectric-dependent r²SCAN hybrid": 0.59}, {"member": "Frank partial of vacancy type", "note": "Its charge is +1 at the core and +1 in the perfect crystal. Its record lists doubts.", "r²SCAN": 0.53, "HSE06": 0.43, "dielectric-dependent r²SCAN hybrid": 0.48}, {"member": "perfect 60° dislocation (glide set)", "note": "Its charge is +1 at the core and +1 in the perfect crystal. In r²SCAN the clean cell would itself take up charge at that Fermi level, so the neutral line isn't the true reference there.", "r²SCAN": 0.36, "HSE06": 0.28, "dielectric-dependent r²SCAN hybrid": 0.32}, {"member": "Lomer edge dislocation", "note": "Its charge is +1 at the core and +1 in the perfect crystal. Its record lists doubts.", "r²SCAN": 0.3, "HSE06": 0.2, "dielectric-dependent r²SCAN hybrid": 0.24}, {"member": "perfect screw dislocation (glide set)", "note": "Its charge is +1 at the core and +1 in the perfect crystal.", "r²SCAN": 0.23, "HSE06": 0.4, "dielectric-dependent r²SCAN hybrid": 0.32}], "agreement": {"margin": 0.03, "all methods": {"on_each_member's_sign": {"agree": 8, "disagree": 0}, "on_each_pair's_order": {"agree": 21, "disagree": 3, "too_close_to_tell": 4}}, "HSE06 against r²SCAN": {"on_each_member's_sign": {"agree": 8, "disagree": 0}, "on_each_pair's_order": {"agree": 21, "disagree": 3, "too_close_to_tell": 4}, "mean_difference": -0.0375, "mean_absolute_difference_as_percent_of_the_mean_size": 24.2, "mean_absolute_difference_in_changes_between_members_as_percent_of_their_mean_size": 50.5}, "dielectric-dependent r²SCAN hybrid against r²SCAN": {"on_each_member's_sign": {"agree": 8, "disagree": 0}, "on_each_pair's_order": {"agree": 23, "disagree": 1, "too_close_to_tell": 4}, "mean_difference": -0.015, "mean_absolute_difference_as_percent_of_the_mean_size": 12.1, "mean_absolute_difference_in_changes_between_members_as_percent_of_their_mean_size": 26.5}}}]}